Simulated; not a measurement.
{"formula": "SiO2", "space_group": "Cm", "property": "refractive index and optical absorption", "method": {"name": "r²SCAN by independent particles, moved to HSE06's gap, without excitons, local fields, phonons or spin–orbit coupling", "program": "dft", "known_error": "In our tests on 54 crystals with direct gaps over 1.2 eV, it missed the refractive index measured below the gap by 3% on average, while Abbe numbers were about a quarter too high, and absorption near the edge was often only half the measured."}, "notes": ["The onsets share the error of HSE06's gap. In our tests on 19 crystals other than halides to which it gave over 6 eV, HSE06 missed the measured gap, mostly an edge of absorption, by 0.65 eV on average, and was usually too narrow.", "The remaining notes are on the crystal's structure and ground state.", "A real form can lie above another if it is made at high pressure or temperature. DFT can also misrank two forms, as r²SCAN puts rutile above anatase, and hcp Co above bcc.", "The gap in r²SCAN is typically 20 to 30% too narrow, by our tests."], "caution": "The crystal's structure or ground state is in some doubt; see the notes after the results.", "structure": {"cell": {"a": 10.437, "b": 15.082, "c": 8.926, "beta": 105.6}, "sites": [["Si", "4b", 0, 0.1022, 0], ["Si", "4b", 0.0474, 0.2563, 0.7947], ["Si", "4b", 0.0985, 0.102, 0.3596], ["Si", "4b", 0.2077, 0.3975, 0.0193], ["Si", "4b", 0.2513, 0.2448, 0.5845], ["Si", "4b", 0.3054, 0.398, 0.3781], ["O", "2a", 0.0327, 0, 0.9714], ["O", "2a", 0.1469, 0, 0.3822], ["O", "2a", 0.6618, 0, -0.0016], ["O", "2a", 0.7705, 0, 0.4044], ["O", "4b", 0.0576, 0.1632, 0.8862], ["O", "4b", 0.069, 0.1291, 0.1785], ["O", "4b", 0.091, 0.3364, 0.9174], ["O", "4b", 0.1439, 0.2516, 0.6827], ["O", "4b", 0.2134, 0.1645, 0.4612], ["O", "4b", 0.237, 0.3696, 0.2001], ["O", "4b", 0.2494, 0.3373, 0.4934], ["O", "4b", 0.3407, 0.3839, 0.9617], ["O", "4b", 0.3968, 0.2254, 0.6964], ["O", "4b", 0.4649, 0.3856, 0.4165]], "relaxed_in": "r²SCAN", "starting_structure": "a measured one from the Crystallography Open Database"}, "values": {"refractive_index_at_long_wavelengths": 1.37, "electronic_permittivity": 1.89, "refractive_index_at_589_nm": 1.38, "birefringence_at_long_wavelengths": 0.001, "birefringence_at_589_nm": 0.001, "abbe_number": 87, "onset_of_direct_absorption_at_1_per_μm_eV": 9.11, "onset_above_band_gap_eV": 1.7, "onset_of_direct_absorption_at_10_per_μm_eV": 9.43, "direct_absorption_at_589_nm_per_μm": 0, "efficiency_of_an_ideal_solar_cell_0.5_μm_thick_by_direct_absorption_percent": 0.0}, "measured": ["Measured on SiO2 (amorphous): electronic permittivity 2.1.", "Measured on SiO2 (amorphous): electronic permittivity 2.25.", "Measured on SiO2 (amorphous): electronic permittivity 2.13.", "Measured on SiO2 (amorphous): refractive index 1.46 (glass).", "Measured on SiO2 (amorphous): refractive index 1.46 (infrared).", "Measured on SiO2 (quartz, P3121): size of the birefringence 0.009 (amethyst quartz).", "Measured on SiO2 (quartz (amethyst), P3121): size of the birefringence 0.009 (single crystal)."], "ground_state": {"method": "r²SCAN", "program": "dft", "energy_above_hull_meV_per_atom": 21, "magnetic_order": "none"}, "notes_on_the_results": {"notes": ["Every transition is moved up by 1.02 eV, which makes the least direct gap 7.41 eV, as in HSE06. That is also its band gap.", "The transition across r²SCAN's least direct gap, at Γ, is forbidden or nearly so: its Kane energy 2|p|²/m is under 0.01 eV. The first transition at that point whose mean Kane energy is 1 eV or more lies 1.77 eV higher.", "Direct absorption that is under 1 per μm, but can still matter in a thick piece, begins at the least direct gap of 7.41 eV.", "Some polarisation reaches 1 per μm at 9.06 eV, and at 9.20 eV all of them do, a spread of 0.14 eV. The first polarisation lies along b and the last at 11° from a, 90° apart.", "Up to 14 eV, the mean ε₂, smoothed, has peaks of 0.71 at 9.8 eV and 2.2 at 12.0 eV.", "The remaining notes are on the crystal's structure and ground state.", "The crystal's relaxation moved far from the starting structure.", "The crystal lies 21 meV per atom above another structure of this formula, a measured one (COD 9005017) in space group P3_221."]}, "run_times": {"this_property": ["HSE06 single point with band energies (36 atoms, 8 k-points, bands at 2 k-points): 31 s on 16 vCPUs (AMD EPYC).", "r²SCAN single point with independent-particle optics, 2 runs (36 atoms, 24 k-points): 28 s (1 k-point for the optics, 87 empty bands) and 7.6 min (142 empty bands) on 16 vCPUs (AMD EPYC).", "Together these used 2.3 vCPU-hours."]}}